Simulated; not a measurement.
{"formula": "AgNb(PO4)2", "space_group": "C2/m", "property": "point defect", "of": {"defect": "C on O's site", "site_is_one_of": [["O", "4i", 0.1997, 0, 0.4176], ["O", "4i", 0.2401, 0, 0.1112], ["O", "8j", 0.076, 0.2647, 0.6672]]}, "method": {"name": "r²SCAN supercell at one k-point, searched from several starting structures in PBEsol, corrected for its size, and set against HSE06's band edges", "program": "VASP 6.6.1, with our DFT code for the band edges and the permittivity, and pydefect 0.10.1 for the correction", "known_error": "Twenty-four acceptors' levels were 0.26 eV from measured ones on average, and mostly too deep; formation energies were 0.5 eV off for Schottky and Frenkel pairs, nearly all in halides, and a like calculation of neutral oxygen vacancies was 0.8 eV off."}, "notes": ["Charges from 0 to −2 were calculated, in a supercell of 48 atoms whose images lie 9.6 Å apart. There, at one mean-value k-point, away from Γ, VASP relaxed eleven defect structures with PBEsol, and then, with r²SCAN, the best at each charge that the defect held. A relaxation stops, often at its first step in the second functional, once it is predicted to gain under 4 meV more in the first or 8 meV in the second, and that gain is counted. One that runs out of steps may have up to 50 meV left. The size correction (after Kumagai and Oba) uses a static permittivity of 7.0 to 11.9 by axis.", "Each charge's spin was chosen at a k-point that splits degenerate levels, and in PBEsol unless another came close there, so a higher one may be the true one. Only the nearest neighbours are listed, so longer bonds may be left out.", "The remaining notes are on the crystal's structure and ground state.", "r²SCAN puts Cu's and Ag's filled d levels too high, so such a compound's gap is typically 0.8 to 1.5 eV too narrow, and can close."], "caution": "Some of these results are doubtful; see the notes after them.", "values": {"stable_charges": null, "transition_levels": null, "formation_energy_with_fermi_level_at_valence_band_top_eV": null, "formation_energy_with_fermi_level_in_mid_gap_eV": null}, "structure": {"cell": {"a": 8.635, "b": 5.275, "c": 8.038, "beta": 98.95}, "sites": [["Ag", "2a", 0, 0, 0], ["Nb", "2c", 0, 0, 0.5], ["P", "4i", 0.3177, 0, 0.2892], ["O", "4i", 0.1997, 0, 0.4176], ["O", "4i", 0.2401, 0, 0.1112], ["O", "8j", 0.076, 0.2647, 0.6672]], "relaxed_in": "r²SCAN", "starting_structure": "a calculated one from the Alexandria database"}, "ground_state": {"method": "r²SCAN", "program": "our DFT code", "energy_above_hull_meV_per_atom": 16, "magnetic_order": "none"}, "notes_on_the_results": {"notes": ["The band edges are HSE06's, by our DFT code, 3.0 eV apart. Aligned by the mean electrostatic potential, HSE06's valence-band top lies 0.82 eV below r²SCAN's, and its conduction-band bottom 0.36 eV above r²SCAN's, whose gap is 1.81 eV with the supercell's settings. Unless it is said below, a deep level stays put while those edges move, so its depth changes by that edge's shift.", "The defect's levels aren't settled, since at a charge of −1 and −2 the whole cell rearranged. Started from the same rearrangement, the perfect supercell gains nothing that matters in PBEsol, so the rearrangement is the defect's own, and reaches too far for this cell.", "The study goes on without counting those runs of the defect, so none of the numbers below is settled. That leaves no calculated state at a charge of −1 and −2, though one there may be stable. It may lie far lower, so any formation energy below may be far too high, and any charge beyond those that were calculated is a guess. The states that are counted give no level in the gap.", "At a charge of 0, with two unpaired electrons and 61% of the atoms' spin on one C, it has 1 P at 1.72 Å and 1 Nb at 2.06 Å, where O had 1 P at 1.56 Å and 1 Nb at 1.94 Å.", "Formation energy, not settled: 7.13 eV with the Fermi level in mid-gap (7.13 eV at the valence-band top and 7.13 eV at the conduction-band bottom), under the conditions of growth that favour the defect most, with chemical potentials, counted from the elements at 0 K, of −0.96 eV for C and −1.56 eV for O, in equilibrium with elemental Ag, solid AgPO₃ from the Materials Project, solid NbO(PO₄) from the Materials Project, solid Ag₂Nb₂(P₂O₇)₃ (structure by analogy) and solid CO₂ from the Materials Project. These energies put the crystal 16 meV per atom above its competing phases of other formulas, which is within the functional's error, so it is taken as level with them, which narrows the chemical potentials' range or fixes them.", "At a charge of −1 and −2 at least one starting structure didn't settle, or rearranged the whole cell, and is left out. It didn't settle on every site, so a lower one may have been missed. No run was made at a positive charge, since the search stops where PBEsol shows no level of the defect's own for more holes, so such a state isn't ruled out.", "These further numbers aren't settled. States at a charge of −1 and −2 aren't counted, since the whole cell rearranged. If they are counted, then by r²SCAN's own states, at 0, −1 and −2, (0/−1) lies 1.23 eV above the valence-band top, and (−1/−2) lies 1.10 eV below the conduction-band bottom. The formation energy in mid-gap is then 6.86 eV, under the conditions of growth that favour the defect most."]}, "run_times": {"this_property": ["Our DFT code, r²SCAN single point (12 atoms, 63 k-points): 8 s on 4 vCPUs (Intel Xeon).", "Our DFT code, HSE06 single point with band energies (12 atoms, 63 k-points, bands at 5 k-points): 1.8 min on 16 vCPUs (Intel Xeon).", "Our DFT code, r²SCAN single point with band energies (12 atoms, 108 k-points, bands at 4 k-points): 8 s on 4 vCPUs (Intel Xeon).", "Our DFT code, r²SCAN DFPT Γ-point phonons, permittivity and Born charges with their ground state (12 atoms, 96 k-points, further k-points of its own for the field's response): 28 s on 16 vCPUs (AMD EPYC).", "pydefect, finite-size charge corrections, 9 runs: 2 s each on 4 vCPUs (Intel Xeon), summing to 18 s.", "Its runs, timed or not, include those on the perfect crystal, and any on an element, but not those behind its hull of competing phases."]}}